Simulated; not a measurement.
{"formula": "Sr3Pd2Ga3", "space_group": "Cmcm", "property": "optical response and colour of a metal", "method": {"name": "r²SCAN", "program": "dft", "known_error": "In our tests on 21 metals, its reflectance near 633 nm missed the measured one by 4 percentage points in the median, but by 19 to 28 in copper, TiN and AuAl₂, and in an earlier test by 38 in VN."}, "notes": ["The spectrum is that of independent particles, without local fields or spin–orbit coupling. The free electrons' damping isn't calculated, but taken as 0.1 eV. The transitions between bands are smeared by 0.1 eV, and their lifetimes, which would smooth peaks and dips, are left out.", "A reflectance is a flat surface's at normal incidence, and the colour is that of its mirror reflection in daylight. They and ε are means over polarisations. The film is free-standing and has that mean ε, and the sunlight is AM1.5G. The sphere is far smaller than the wavelength, and a value for a range is a mean over photon energy.", "The lowest plasmon is taken as the first energy at which ε₁ rises through zero with an ε₂ under 2, or under 5 if that zero is sharp. The strongest peak of energy loss can lie far higher. Over 8 eV ε₁ often grazes zero, so the plasmon can be many eV wide, and another zero could have counted. Its energy hasn't been tested against measurement."], "structure": {"cell": {"a": 4.302, "b": 11.508, "c": 16.215}, "sites": [["Sr", "4c", 0, 0.1489, 0.25], ["Sr", "8f", 0, 0.4435, 0.1052], ["Pd", "8f", 0, 0.2679, 0.6094], ["Ga", "4c", 0, 0.8519, 0.25], ["Ga", "8f", 0, 0.1697, 0.0374]], "relaxed_in": "r²SCAN", "starting_structure": "a calculated one from the Alexandria database"}, "values": {"unscreened_plasma_energy_of_free_electrons_eV": 3.21, "least_unscreened_plasma_energy_over_polarisations_eV": 1.62, "polarisation_of_plasmon_and_onset": "along a", "lowest_plasmon_eV": 11.17, "interband_onset_eV": null, "reflectance_percent": {"450 nm": 51, "550 nm": 57, "633 nm": 59, "650 nm": 59}, "permittivity_at_633_nm": {"ε1": -6.3, "ε2": 12}, "interband_ε2": {"0.5 eV": 91, "0.75 eV": 54, "1 eV": 35, "1.25 eV": 24, "1.5 eV": 18, "2 eV": 12, "3 eV": 6.8, "5 eV": 3.7}, "plasmonic_quality_−ε1/ε2_at_633_nm": 0.53, "colour_CIELAB": {"L*": 80, "a*": -1, "b*": 6, "C*": 6}, "sunlight_absorbed_by_an_opaque_piece_percent": 36, "daylight_through_a_10_nm_film_percent": 39, "width_of_hyperbolic_range_eV": 0.0, "absorption_of_a_small_sphere_in_water_um2_per_um3": {"400 to 700 nm": 30, "700 to 1350 nm": 5.6}, "mean_interband_ε2_from_800_to_2500_nm": 40}, "ground_state": {"method": "r²SCAN", "program": "dft", "energy_above_hull_meV_per_atom": 40, "magnetic_order": "none"}, "notes_on_the_results": {"notes": ["The free electrons' plasma energy is 3.21 eV (4.8 along a, 1.6 along b and 2.3 along c). The plasmon is given for light polarised along a, where the crystal conducts best. That polarisation's ε₁ first rises through zero at 5.53 eV, but with an ε₂ of 2.1 that is too damped to count as a plasmon. With such a loss a zero counts only if its width is under a fifth of its energy, and this one's width is 1.20 eV. The lowest zero that is sharp, or has little loss, is the plasmon at 11.17 eV.", "Up to 8 eV, the mean ε₂ of the transitions between bands has a local peak of 3.3 at 7.2 eV. For light polarised along a, the ε₂ of the transitions between bands is already over 1 at 0.3 eV, the lowest energy that is looked at, so no onset is given. A clear window, in which it stays under 1 just above the plasmon, is looked for only where the plasmon lies under 5 eV.", "At 633 nm, by axis, ε is −9.2 + 10i along a, −1.8 + 13i along b and −8.1 + 13i along c. Depending on the polarisation, it reflects 66% along a, 49% along b and 62% along c, a contrast of 17 points.", "The absorption of a small sphere of it in water has no strong, clear peak between 0.5 and 5 eV, but rises to 97 μm² per μm³ by 5 eV. The sphere's plasmon needs ε₁ near −3.5 and a small ε₂.", "From 5.54 eV to 6.36 eV, ε₁ is negative for one polarisation and positive for another, and that is the widest of several such stretches. But to count as hyperbolic it has to be larger in size than ε₂ in both, and no such range is 0.05 eV wide. Within that stretch it comes nearest at 5.88 eV, where ε is 0.63 + 2.5i along a, 0.48 + 3.2i along b and −0.59 + 2.3i along c."]}, "run_times": {"this_property": ["r²SCAN single point with independent-particle optics (16 atoms, 160 k-points, 40-point k-mesh for the optics, 269 bands, k·p interpolation between the k-points): 85 s on 16 vCPUs (AMD EPYC)."]}}